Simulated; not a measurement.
{"formula": "C6H2K2N2O4", "space_group": "Pnma", "property": "Bader charges", "method": {"name": "r²SCAN+rVV10, with Bader's analysis of the density", "program": "our DFT code", "known_error": "In our tests on over 100 crystals, our DFT code's and VASP's mean charges of an element differed by 0.01 e in the median, and by about 0.3 e at most, in perchlorates, where our DFT code's match a calculation with all the electrons."}, "notes": ["Sites are numbered by element in the order of the structure's list, and are given only where an element's atoms differ by 0.05 e or more.", "A Bader charge is not an oxidation state: in a salt it's usually smaller, and in an alloy it also counts how the atoms share the space.", "Our own script averages the atoms' charges, and gives any maximum of the density on a bond between two like atoms of a non-metal or metalloid to those atoms.", "The remaining notes are on the crystal's structure and ground state.", "The gap in r²SCAN+rVV10 is typically 20 to 30% too narrow, by our tests."], "structure": {"cell": {"a": 6.587, "b": 18.138, "c": 6.279}, "sites": [["K", "8d", 0.0065, 0.0599, 0.2485], ["C", "4c", 0.2188, 0.25, 0.7754], ["C", "4c", 0.3076, 0.25, 0.1869], ["C", "8d", 0.2439, 0.1104, 0.77], ["C", "8d", 0.2531, 0.6845, 0.3855], ["O", "8d", 0.2441, 0.0534, 0.8847], ["O", "8d", 0.2458, 0.1133, 0.5711], ["N", "8d", 0.2103, 0.6844, 0.5939], ["H", "4c", 0.1819, 0.25, 0.6081], ["H", "4c", 0.3439, 0.25, 0.3556]], "relaxed_in": "r²SCAN+rVV10", "starting_structure": "a measured one from the Crystallography Open Database"}, "values": {"mean_charges_e": {"K": 0.88, "C": 0.97, "O": -1.29, "N": -1.3, "H": 0.1}, "charges_of_unlike_sites_e": {"C1": -0.02, "C2": 1.16, "C3": 1.79, "C4": 0.54}, "mean_basin_volumes_Å3": {"K": 18.5, "C": 7.3, "O": 16.6, "N": 14.8, "H": 5.4}}, "ground_state": {"method": "r²SCAN+rVV10", "program": "our DFT code", "energy_above_hull_meV_per_atom": 158, "magnetic_order": "none"}, "run_times": {"this_property": ["Our DFT code, r²SCAN+rVV10 single point with Bader charges (64 atoms, 50 k-points): 42 s on 16 vCPUs (AMD EPYC)."]}}